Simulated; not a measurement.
{"formula": "Ni5Pt2Cu2", "space_group": "C2/m", "property": "orbital make-up of the electronic states", "method": {"name": "r²SCAN, with Löwdin's projections of the states", "program": "our DFT code", "known_error": "In our tests on 61 crystals, our DFT code and VASP agreed within 0.05 eV on a centre and 1 point on a share nine times in ten, but another choice of orbitals often changes a share by 10 to 60% of itself, and typically moves a centre by 0.1 eV, or by 0.3 for an early metal's d and 0.7 for a metal's p."}, "notes": ["Our DFT code projects the states on free atoms' orbitals, made orthogonal by Löwdin's method, and our own script averages over energy, so counts and shares are approximate.", "A shell's centre is the mean energy of the middle 80% of its filled states, over all its element's atoms, and its marks are the means around their 10% and 90% points. Its count includes its share of the bonds, so a formally empty shell has one too.", "Energies are from the Fermi level, and states are counted down to −12 eV. A shell may have gaps between its marks, so its centre is a mean and needn't be a level. Weight in a distant band can pull a mark far out, and the centre too.", "Densities of states are of both spins, and are converged to about 5%, except beside narrow peaks and in dips. Those at the Fermi level are averaged over about 0.1 eV, so beside a steep edge they take in its tail.", "The rest of the states lies in shells that aren't named, such as most elements' outer s, or in no orbital, as between the atoms. Most metals' empty p shells aren't projected on, so their neighbours' counts and shares take in part of that weight.", "These states are calculated without spin–orbit coupling, which would split Pt 5d.", "The remaining notes are on the crystal's structure and ground state.", "r²SCAN can give a metal moments that are too large, or that the real one lacks, and can choose the wrong order."], "values": {"filled_shells": {"Ni 3d": {"electrons_per_atom": 8.8, "centre_eV": -2.09, "lower_mark_eV": -4.3, "upper_mark_eV": -0.6}, "Pt 5d": {"electrons_per_atom": 9.1, "centre_eV": -3.84, "lower_mark_eV": -5.8, "upper_mark_eV": -1.0}, "Cu 3d": {"electrons_per_atom": 9.7, "centre_eV": -2.84, "lower_mark_eV": -4.6, "upper_mark_eV": -1.3}}, "states_at_the_fermi_level_per_eV_per_atom": 0.94, "mean_states_per_eV_per_atom_in_ranges_from_the_fermi_level": {"−1.5 to 0 eV": 1.67, "−0.3 to 0 eV": 0.93, "0 to 0.3 eV": 1.04, "0 to 1.5 eV": 0.54}, "shares_at_the_fermi_level_percent": {"Ni 3d": 68, "Pt 5d": 15, "Cu 3d": 6, "the rest": 10}, "states_at_the_fermi_level_per_eV_per_atom_of_its_element": {"Ni 3d": 1.16, "Pt 5d": 0.65, "Cu 3d": 0.25}}, "structure": {"cell": {"a": 10.861, "b": 3.619, "c": 5.745, "beta": 107.93}, "sites": [["Ni", "2a", 0, 0, 0], ["Ni", "4i", 0.2179, 0, 0.3177], ["Ni", "4i", 0.3354, 0, 1.0001], ["Pt", "4i", 0.1168, 0, 0.6717], ["Cu", "4i", 0.4411, 0, 0.6749]], "relaxed_in": "r²SCAN", "starting_structure": "a calculated one from the Alexandria database"}, "ground_state": {"method": "r²SCAN", "program": "our DFT code", "energy_above_hull_meV_per_atom": 55, "magnetic_order": "ferromagnetic"}, "notes_on_the_results": {"notes": ["Within 1.5 eV of the Fermi level the density of states, per eV and atom and averaged over about 0.1 eV, is highest (2.34) at −1.10 eV. Within 1.5 eV of the Fermi level it is lowest (0.29) at +1.10 eV."]}, "run_times": {"this_property": ["Our DFT code, r²SCAN single point with density of states (9 atoms, 700 k-points, 4,332-point k-mesh for the density of states, spin-polarised): 4.2 min on 16 vCPUs (Intel Xeon)."]}}